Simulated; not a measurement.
{"material": "amorphous Zn₄₀In₃₄Sn₂₆ oxide", "family": "amorphous oxide semiconductors", "design": {"base": "In", "second": "Sn", "second_percent": 26, "third": "Zn", "third_percent": 40, "fourth": null, "fourth_percent": 0}, "nominal_atomic_percent": {"In": 13.99, "O": 58.85, "Sn": 10.7, "Zn": 16.46}, "method": "One cell of this glass, which learned potentials quenched from the melt and DFT then relaxed. One cell's values scatter about the glass's. Springs kept the hot anions from pairing. So fast a quench leaves more disorder than a real glass has, and the composition may really crystallise or unmix. VASP then calculated the cells in r²SCAN+rVV10 at one k-point, without spin. A cell counts as relaxed if no force is over 0.15 eV/Å. A learned potential proposes how the ions follow a strain or a field, and directions in which it slides are pinned. That can leave one cell's modulus a fifth too high. The moduli are Voigt's averages, an upper bound. Neighbours are counted within 1.32 times the cation's usual distance to its three nearest anions, and their means are over the cations. The mean bond length averages each kind of bond's median. The formation energy is from the elements' crystals and molecules, whose runs had their own cutoff and k-meshes, with no correction. The electrons' responses are plain r²SCAN's. ε∞ is from our DFT code, by perturbation theory on a 3×3×3 mesh, with the cells as VASP had relaxed them. The ions' part of κ is VASP's, with Born charges from a finite field at one k-point. The spectrum is VASP's, of independent electrons on a 3×3×3 mesh, with the empty bands raised by HSE06's shift. Tauc's line is fitted where α is 30,000 to 200,000 per cm, and no gap is given where it ends well below the cells' lowest transitions. The index is at 633 nm, from our DFT code's ε∞, with that spectrum's dispersion.", "check_against_measurements": {"summary": "Against measurements on dense films and bulk glasses of oxides and oxynitrides, this method's mean error, and its root-mean-square error in a change, were: density 1% low and 5% (45 cases); Young's modulus 18% low and 21% (29 cases); index 1% high and 3% (34 cases); dielectric constant κ 3% low and 37% (76 cases); Tauc gap 13% low and 23% (31 cases, and 1 with no value). Over amorphous materials of all sorts, they were 1% high and 2% for 50 bond lengths, and 1% high and 13% for 53 coordination numbers. No formation energy or thermal conductivity was compared. Those cases had ε∞ from VASP's finite field at one k-point, so the index and κ with our DFT code's ε∞ haven't been compared with measurements.", "properties": {"density": {"bar": "met", "least_change_taken_as_resolved": "12%"}, "Young's modulus": {"bar": "missed, with an error in a change of 21% (23% among films), against a bar of 11% and 64% for predicting no change", "least_change_taken_as_resolved": "26%"}, "refractive index": {"bar": "missed, with an error in a change of 4.1% among films, against a bar of 3.5% and 19% for predicting no change", "least_change_taken_as_resolved": "7%"}, "dielectric constant κ": {"bar": "missed, with an error in a change of 37% (45% among films), against a bar of 15% and 90% for predicting no change", "least_change_taken_as_resolved": "57%"}, "mean bond length": {"bar": "missed, with an error in a change of 2.7% among films, against a bar of 2% and 22% for predicting no change", "least_change_taken_as_resolved": "4%"}, "mean coordination number": {"bar": "missed, with an error in a change of 13% (15% among films), against a bar of 10% and 69% for predicting no change", "least_change_taken_as_resolved": "17%"}}}, "atoms_in_the_cell": {"In": 14, "O": 60, "Sn": 11, "Zn": 17}, "density_g_per_cm3": 6.411, "youngs_modulus_gpa": 115.401, "mean_coordination": 5.167, "mean_bond_length_angstrom": 2.077, "formation_energy_ev_per_atom": -1.707, "static_dielectric_constant": 14.485, "refractive_index": 2.162, "bulk_modulus_gpa": 111.442, "shear_modulus_gpa": 43.468, "electronic_dielectric_constant": 4.374, "hse06_gap_between_levels_at_gamma_ev": 2.024, "failures": [], "structure_from_the_learned_potential": {"cubic_cell_side_angstrom": 10.894, "positions_angstrom": {"In": [[6.642, 5.95, 0.425], [3.941, 5.685, 3.484], [10.836, 7.171, 5.953], [2.432, 7.342, 9.347], [1.097, 5.664, 1.025], [7.536, 0.538, 3.08], [7.674, 9.27, 0.116], [7.739, 7.113, 8.282], [5.144, 9.361, 8.819], [7.529, 9.515, 5.818], [6.224, 4.202, 8.291], [6.288, 1.467, 10.886], [4.974, 3.077, 5.242], [0.65, 2.442, 10.128]], "O": [[9.526, 8.906, 6.176], [6.784, 2.097, 4.642], [8.873, 0.284, 4.773], [9.549, 8.454, 0.891], [0.281, 0.511, 0.46], [0.415, 6.655, 10.212], [4.025, 3.968, 1.797], [10.594, 4.698, 2.175], [1.638, 9.082, 1.288], [3.004, 6.225, 0.082], [2.88, 0.747, 1.535], [6.197, 10.174, 4.307], [3.868, 1.738, 4.131], [9.764, 3.212, 0.056], [9.853, 1.486, 8.776], [2.117, 2.467, 6.774], [6.366, 10.545, 9.908], [6.59, 7.674, 10.065], [6.386, 8.513, 7.29], [4.408, 2.29, 10.16], [10.072, 2.479, 5.7], [3.77, 10.865, 7.697], [4.612, 7.336, 4.69], [8.074, 0.362, 0.949], [3.612, 8.185, 7.752], [5.149, 6.922, 1.958], [7.116, 2.595, 9.422], [5.869, 1.432, 2.039], [0.527, 5.015, 5.721], [7.433, 7.624, 4.441], [1.826, 3.665, 0.433], [10.306, 6.807, 3.979], [3.669, 9.131, 10.409], [0.665, 0.096, 6.784], [6.327, 5.836, 6.931], [5.685, 4.605, 3.958], [2.933, 3.957, 8.706], [5.111, 2.716, 7.269], [2.035, 1.09, 9.379], [1.094, 0.343, 4.006], [10.891, 3.812, 8.467], [7.639, 0.31, 7.152], [8.89, 8.962, 9.128], [8.045, 5.252, 9.428], [1.42, 3.127, 3.64], [9.442, 6.259, 7.262], [5.286, 5.11, 9.929], [2.08, 6.167, 2.812], [3.529, 4.729, 5.557], [8.125, 3.515, 7.177], [8.467, 4.624, 4.403], [9.079, 2.268, 2.735], [1.374, 8.741, 5.705], [10.041, 9.446, 3.296], [1.281, 9.215, 9.172], [7.12, 3.934, 1.232], [4.057, 9.389, 2.678], [1.515, 6.35, 7.706], [7.278, 8.967, 2.183], [8.151, 6.228, 1.893]], "Sn": [[2.129, 9.699, 7.333], [3.699, 4.21, 10.677], [8.926, 7.78, 2.898], [8.904, 3.364, 9.143], [2.182, 10.536, 10.836], [10.684, 10.141, 5.1], [8.69, 4.32, 2.431], [2.105, 4.568, 6.914], [8.159, 1.832, 5.997], [5.724, 8.386, 3.383], [3.569, 1.946, 8.305]], "Zn": [[0.209, 1.923, 7.273], [10.647, 2.244, 3.806], [8.911, 10.742, 8.501], [5.752, 3.339, 2.45], [0.719, 5.142, 3.794], [10.459, 8.369, 10.047], [3.631, 7.983, 1.194], [2.149, 1.794, 4.921], [9.527, 1.539, 0.957], [10.689, 5.736, 8.66], [4.493, 0.404, 2.896], [6.991, 5.731, 5.001], [2.557, 2.608, 2.152], [10.687, 9.873, 1.565], [9.515, 4.503, 6.028], [2.216, 10.112, 2.89], [4.943, 7.228, 6.548]]}}, "structure_relaxed_by_dft": {"cubic_cell_side_angstrom": 10.889, "positions_angstrom": {"In": [[6.648, 5.948, 0.422], [3.936, 5.681, 3.48], [10.84, 7.168, 5.96], [2.423, 7.341, 9.333], [1.095, 5.668, 1.023], [7.539, 0.548, 3.077], [7.671, 9.26, 0.114], [7.737, 7.113, 8.272], [5.146, 9.361, 8.81], [7.519, 9.514, 5.81], [6.217, 4.198, 8.283], [6.287, 1.472, 10.886], [4.973, 3.074, 5.239], [0.648, 2.441, 10.129]], "O": [[9.524, 8.902, 6.187], [6.776, 2.088, 4.645], [8.862, 0.278, 4.777], [9.547, 8.441, 0.894], [0.287, 0.515, 0.452], [0.418, 6.658, 10.206], [4.023, 3.973, 1.796], [10.589, 4.699, 2.17], [1.631, 9.073, 1.273], [3.006, 6.229, 0.072], [2.884, 0.745, 1.542], [6.18, 10.175, 4.29], [3.864, 1.73, 4.137], [9.754, 3.217, 0.06], [9.837, 1.488, 8.769], [2.119, 2.464, 6.781], [6.361, 10.542, 9.91], [6.579, 7.671, 10.05], [6.387, 8.513, 7.283], [4.409, 2.292, 10.154], [10.069, 2.471, 5.7], [3.777, 10.863, 7.688], [4.623, 7.318, 4.684], [8.075, 0.347, 0.954], [3.614, 8.179, 7.742], [5.151, 6.908, 1.954], [7.109, 2.599, 9.422], [5.871, 1.43, 2.039], [0.521, 5.005, 5.72], [7.432, 7.627, 4.44], [1.821, 3.671, 0.427], [10.31, 6.813, 3.983], [3.676, 9.143, 10.4], [0.671, 0.097, 6.778], [6.318, 5.829, 6.932], [5.677, 4.602, 3.958], [2.954, 3.973, 8.697], [5.116, 2.705, 7.264], [2.04, 1.096, 9.372], [1.089, 0.347, 4.004], [0.01, 3.812, 8.465], [7.615, 0.311, 7.153], [8.885, 8.951, 9.126], [8.06, 5.262, 9.433], [1.42, 3.115, 3.638], [9.429, 6.263, 7.252], [5.295, 5.096, 9.932], [2.075, 6.155, 2.809], [3.523, 4.726, 5.559], [8.119, 3.518, 7.177], [8.45, 4.609, 4.401], [9.071, 2.258, 2.737], [1.382, 8.741, 5.69], [10.028, 9.453, 3.294], [1.286, 9.217, 9.155], [7.12, 3.922, 1.224], [4.045, 9.376, 2.679], [1.503, 6.36, 7.69], [7.268, 8.95, 2.171], [8.15, 6.22, 1.894]], "Sn": [[2.135, 9.7, 7.319], [3.694, 4.214, 10.673], [8.929, 7.775, 2.894], [8.9, 3.367, 9.141], [2.192, 10.54, 10.833], [10.676, 10.134, 5.1], [8.689, 4.311, 2.427], [2.094, 4.569, 6.916], [8.154, 1.832, 6.001], [5.719, 8.378, 3.372], [3.572, 1.948, 8.301]], "Zn": [[0.211, 1.919, 7.274], [10.645, 2.22, 3.804], [8.881, 10.737, 8.508], [5.749, 3.338, 2.45], [0.722, 5.117, 3.797], [10.471, 8.387, 10.043], [3.637, 7.973, 1.178], [2.142, 1.792, 4.932], [9.518, 1.538, 0.953], [10.662, 5.74, 8.666], [4.507, 0.392, 2.916], [6.982, 5.735, 4.998], [2.563, 2.606, 2.156], [10.674, 9.878, 1.563], [9.504, 4.505, 6.026], [2.207, 10.101, 2.89], [4.937, 7.219, 6.547]]}}, "run_times": ["r²SCAN response to a field in our DFT code, 4 runs (97 to 102 atoms): 26 to 31 s each on one H100."]}